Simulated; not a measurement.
{"formula": "AuZn5Ga2", "space_group": "Cm", "property": "optical response and colour of a metal", "method": {"name": "r²SCAN", "program": "dft", "known_error": "In our tests on 21 metals, its reflectance near 633 nm missed the measured one by 4 percentage points in the median, but by 19 to 28 in copper, TiN and AuAl₂, and in an earlier test by 38 in VN."}, "notes": ["The spectrum is that of independent particles, without local fields or spin–orbit coupling. The free electrons' damping isn't calculated, but taken as 0.1 eV. The transitions between bands are smeared by 0.1 eV, and their lifetimes, which would smooth peaks and dips, are left out.", "A reflectance is a flat surface's at normal incidence, and the colour is that of its mirror reflection in daylight. They and ε are means over polarisations. The film is free-standing and has that mean ε, and the sunlight is AM1.5G. The sphere is far smaller than the wavelength, and a value for a range is a mean over photon energy. The dip is the lowest clear local minimum from 390 to 750 nm, and its place is only rough.", "The lowest plasmon is taken as the first energy at which ε₁ rises through zero with an ε₂ under 2, or under 5 if that zero is sharp. The strongest peak of energy loss can lie far higher. Over 8 eV ε₁ often grazes zero, so the plasmon can be many eV wide, and another zero could have counted. Its energy hasn't been tested against measurement."], "structure": {"cell": {"a": 6.354, "b": 8.922, "c": 5.081, "beta": 111.56}, "sites": [["Au", "2a", 0, 0, 0], ["Zn", "2a", 0.1391, 0, 0.5616], ["Zn", "2a", 0.6024, 0, 0.5381], ["Zn", "2a", 0.5597, 0, 0.0248], ["Zn", "4b", 0.0676, 0.2509, 0.275], ["Ga", "4b", 0.4498, 0.2478, 0.7223]], "relaxed_in": "r²SCAN", "starting_structure": "a calculated one from the Alexandria database"}, "values": {"unscreened_plasma_energy_of_free_electrons_eV": 7.08, "least_unscreened_plasma_energy_over_polarisations_eV": 5.8, "polarisation_of_plasmon_and_onset": "in the direction in which the crystal conducts best", "lowest_plasmon_eV": 12.67, "interband_onset_eV": null, "reflectance_percent": {"450 nm": 73, "550 nm": 71, "633 nm": 69, "650 nm": 70}, "permittivity_at_633_nm": {"ε1": -13, "ε2": 26}, "dip_in_reflectance": {"wavelength_nm": 600, "reflectance_percent": 68}, "interband_ε2": {"0.5 eV": 95, "0.75 eV": 64, "1 eV": 51, "1.25 eV": 38, "1.5 eV": 29, "2 eV": 25, "3 eV": 14, "5 eV": 3.3}, "plasmonic_quality_−ε1/ε2_at_633_nm": 0.52, "colour_CIELAB": {"L*": 87, "a*": -1, "b*": -2, "C*": 2}, "sunlight_absorbed_by_an_opaque_piece_percent": 24, "daylight_through_a_10_nm_film_percent": 14, "width_of_hyperbolic_range_eV": 0.0, "absorption_of_a_small_sphere_in_water_um2_per_um3": {"400 to 700 nm": 9.3, "700 to 1350 nm": 2.8}, "mean_interband_ε2_from_800_to_2500_nm": 52}, "ground_state": {"method": "r²SCAN", "program": "dft", "energy_above_hull_meV_per_atom": 69, "magnetic_order": "none"}, "notes_on_the_results": {"notes": ["The free electrons' plasma energy is 7.08 eV (8.6 along b, 6.6 at 8° from a and 5.8 nearly perpendicular to the ab plane). The plasmon is given for light polarised in the direction in which the crystal conducts best. With the transitions between bands, the lowest plasmon lies at 12.67 eV, where that polarisation's ε₁ rises through zero and ε₂, with the free electrons' part, is 0.85.", "For light polarised in the direction in which the crystal conducts best, the ε₂ of the transitions between bands is already over 1 at 0.3 eV, the lowest energy that is looked at, so no onset is given. A clear window, in which it stays under 1 just above the plasmon, is looked for only where the plasmon lies under 5 eV.", "At 633 nm, by axis, ε is −28 + 28i along b, −11 + 17i at 5° from a and −1.7 + 32i nearly perpendicular to the ab plane. Depending on the polarisation, the reflectance runs from 62 to 79%, a contrast of 17 points.", "The absorption of a small sphere of it in water has no strong, clear peak between 0.5 and 5 eV, but rises to 108 μm² per μm³ by 5 eV. The sphere's plasmon needs ε₁ near −3.5 and a small ε₂."]}, "run_times": {"this_property": ["r²SCAN single point with independent-particle optics (8 atoms, 480 k-points, 240-point k-mesh for the optics, 96 bands, k·p interpolation between the k-points): 2.3 min on 4 vCPUs (AMD EPYC)."]}}